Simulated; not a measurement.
{"formula": "Pb3Al2F12", "space_group": "P2_1/c", "property": "spin–orbit splittings at the band edges", "method": {"name": "r²SCAN with spin–orbit coupling", "program": "dft", "known_error": "In our tests on 11 semiconductors with no atom heavier than tellurium, r²SCAN's split-off energies were typically 5% under the measured ones (in Carrier and Wei, arXiv:cond-mat/0403409), while its gaps are usually too narrow, and its spin splittings have had only one test against measurement (Sakano et al., arXiv:1205.3005)."}, "notes": ["The bands, and so the gap, were made self-consistent with spin–orbit coupling, with no atom moved.", "The crystal has an inversion, which with time reversal keeps every level twofold, so no band's spins are split.", "Coordinates of k are in the reciprocal axes of the conventional cell.", "The remaining notes are on the crystal's structure and ground state.", "Without spin–orbit coupling, the gap in r²SCAN of a halide of Tl or Pb is typically about 10% too narrow.", "With spin–orbit coupling a gap in r²SCAN is usually too narrow, so it needn't be nearer the real one than the gap without."], "caution": "The crystal's structure or ground state is in some doubt; see the notes after the results.", "structure": {"cell": {"a": 9.424, "b": 9.576, "c": 13.72, "beta": 132.63}, "sites": [["Pb", "4e", 0.1554, 0.1158, 0.171], ["Pb", "4e", 0.2118, 0.5023, 0.0016], ["Pb", "4e", 0.2689, 0.7153, 0.2866], ["Al", "4e", 0.2285, 0.1383, 0.9183], ["Al", "4e", 0.4457, 0.6496, 0.6276], ["F", "4e", 0.052, 0.6338, 0.0576], ["F", "4e", 0.0659, 0.0819, 0.9372], ["F", "4e", 0.063, 0.2299, 0.3011], ["F", "4e", 0.1356, 0.0147, 0.7921], ["F", "4e", 0.2402, 0.7152, 0.4666], ["F", "4e", 0.28, 0.5351, 0.8417], ["F", "4e", 0.2995, 0.5967, 0.6599], ["F", "4e", 0.3382, 0.2363, 0.5489], ["F", "4e", 0.3427, 0.0815, 0.7179], ["F", "4e", 0.4015, 0.2022, 0.906], ["F", "4e", 0.4134, 0.0175, 0.0489], ["F", "4e", 0.4841, 0.6775, 0.1941]], "relaxed_in": "r²SCAN", "starting_structure": "a measured one from the Crystallography Open Database"}, "values": {"r²SCAN_gap_without_the_coupling_eV": 5.75, "r²SCAN_gap_with_the_coupling_eV": 5.19, "valence_top_at": "near k = (0.25, 0, −0.33)", "conduction_bottom_at": "Γ", "valence_spin_splitting_meV": 0, "valence_spin_splitting_coefficient_α_eV_Å": 0, "conduction_spin_splitting_meV": 0, "conduction_spin_splitting_coefficient_α_eV_Å": 0}, "ground_state": {"method": "r²SCAN", "program": "dft", "energy_above_hull_meV_per_atom": 0, "magnetic_order": "none"}, "notes_on_the_results": {"notes": ["Without the coupling, neither edge is a threefold level that lies clear of the other bands, so no split-off energy is given.", "The remaining notes are on the crystal's structure and ground state.", "The ground state's band edges weren't searched for again with spin–orbit coupling, so its gap with that may be too wide."]}, "run_times": {"this_property": ["r²SCAN+SOC single point with band energies (68 atoms, 12 k-points, with a search for the band edges over many further k-points): 61 s on 16 vCPUs (AMD EPYC)."]}}